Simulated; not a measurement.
{"formula": "BaPdH2Cl8", "space_group": "P-1", "property": "spin–orbit splittings at the band edges", "method": {"name": "r²SCAN with spin–orbit coupling", "program": "dft", "known_error": "In our tests on 11 semiconductors with no atom heavier than tellurium, r²SCAN's split-off energies were typically 5% under the measured ones (in Carrier and Wei, arXiv:cond-mat/0403409), while its gaps are usually too narrow, and its spin splittings have had only one test against measurement (Sakano et al., arXiv:1205.3005)."}, "notes": ["The bands, and so the gap, were made self-consistent with spin–orbit coupling, with no atom moved.", "The crystal has an inversion, which with time reversal keeps every level twofold, so no band's spins are split.", "Coordinates of k are in the reciprocal axes of the conventional cell.", "The remaining notes are on the crystal's structure and ground state.", "In our tests on compounds of Rh, Ir, Pd, Pt or Au with oxygen or a halogen, the gap in r²SCAN+rVV10 was typically 30 to 50% narrower than HSE06's, which may itself be too wide."], "caution": "The crystal's structure or ground state is in some doubt; see the notes after the results.", "structure": {"cell": {"a": 5.968, "b": 7.169, "c": 6.339, "alpha": 85.65, "beta": 82.39, "gamma": 77.54}, "sites": [["Ba", "1a", 0, 0, 0], ["Pd", "1e", 0.5, 0.5, 0], ["H", "2i", 0.6259, 0.7974, 0.6057], ["Cl", "2i", 0.1379, 0.575, 0.1975], ["Cl", "2i", 0.2009, 1.111, 0.445], ["Cl", "2i", 0.3506, 0.6717, 0.7051], ["Cl", "2i", 0.4372, 0.2158, -0.1094]], "relaxed_in": "r²SCAN+rVV10", "starting_structure": "a calculated one from the Alexandria database"}, "values": {"r²SCAN_gap_without_the_coupling_eV": 1.49, "r²SCAN_gap_with_the_coupling_eV": 1.49, "valence_top_at": "zone-boundary point k = (0.5, 0, 0)", "conduction_bottom_at": "near k = (−0.08, 0.04, 0.46)", "valence_spin_splitting_meV": 0, "valence_spin_splitting_coefficient_α_eV_Å": 0, "conduction_spin_splitting_meV": 0, "conduction_spin_splitting_coefficient_α_eV_Å": 0}, "ground_state": {"method": "r²SCAN+rVV10", "program": "dft", "energy_above_hull_meV_per_atom": 23, "magnetic_order": "none"}, "notes_on_the_results": {"notes": ["Without the coupling, neither edge is a threefold level that lies clear of the other bands, so no split-off energy is given.", "The remaining notes are on the crystal's structure and ground state.", "The crystal's relaxation moved far from the starting structure.", "The crystal's strongest bonds, judged by their lengths, formed layers before its relaxation, and now form a three-dimensional network."]}, "run_times": {"this_property": ["r²SCAN single point (12 atoms, 40 k-points): 16 s on 4 vCPUs (Intel Xeon).", "r²SCAN single point (12 atoms, 160 k-points): 7 s on 16 vCPUs (AMD EPYC).", "r²SCAN single point with band energies, 2 runs (12 atoms, 40 k-points): 6 s (bands at 150 k-points) and 10 s (bands at 74 k-points) on 16 vCPUs.", "r²SCAN+SOC single point with band energies (12 atoms, 40 k-points, with a search for the band edges over many further k-points): 7 s on 16 vCPUs (AMD EPYC).", "Together these used 9.1 vCPU-minutes."]}}